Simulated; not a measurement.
{"formula": "Ag2MgGeTe4", "space_group": "I-42m", "property": "band gap", "method": {"name": "HSE06, without phonons or spin–orbit coupling, but for the values that name the coupling", "program": "dft", "known_error": "In our tests on 80 compounds of Cu or Ag, HSE06 missed the measured gap by 0.35 eV on average, and was usually too narrow."}, "notes": ["The change that spin–orbit coupling makes to the gap is from HSE06 made self-consistent with it.", "The remaining notes are on the crystal's structure and ground state.", "The ground state's two gaps alone don't show whether spin–orbit coupling has inverted the bands."], "values": {"band_gap_eV": 0.81, "gap_type": "direct", "valence_top_at": "Γ", "conduction_bottom_at": "Γ", "least_direct_gap_eV": 0.81, "band_gap_with_spin_orbit_eV": 0.57, "least_direct_gap_with_spin_orbit_eV": 0.57}, "structure": {"cell": {"a": 6.311, "c": 12.633}, "sites": [["Ag", "4d", 0, 0.5, 0.25], ["Mg", "2a", 0, 0, 0], ["Ge", "2b", 0, 0, 0.5], ["Te", "8i", 0.2353, 0.2353, 0.377]], "relaxed_in": "r²SCAN+rVV10", "starting_structure": "a calculated one, made by putting other elements into a structure from the Materials Project or the Crystallography Open Database and relaxing it with the learned potential PET-OMat"}, "ground_state": {"method": "r²SCAN+rVV10", "program": "dft", "energy_above_hull_meV_per_atom": 37, "band_gap_eV": 0.35, "band_gap_with_spin_orbit_eV": 0.16, "magnetic_order": "none"}, "run_times": {"this_property": ["HSE06 single point with band energies, 2 runs (8 atoms): 48 s (32 k-points, bands at 1 k-point) and 50 s (75 k-points, bands at 2 k-points) on 16 vCPUs (AMD EPYC).", "HSE06 single point, 2 runs (8 atoms): 33 s (32 k-points) and 34 s (75 k-points) on 16 vCPUs (AMD EPYC).", "HSE06+SOC single point (8 atoms, 75 k-points): 6.2 min on 16 vCPUs (AMD EPYC).", "HSE06+SOC single point with band energies (8 atoms, 75 k-points, bands at 3 k-points): 2.7 min on 32 vCPUs (AMD EPYC).", "Together these used 3.8 vCPU-hours."]}}